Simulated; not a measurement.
{"formula": "K3Na2AgF9", "space_group": "C2/m", "property": "relaxed structure and formation energy", "method": {"name": "r²SCAN", "program": "dft", "known_error": "On oxides and halides in our tests, it missed measured formation enthalpies by 0.07 eV per atom and volumes by 1% on average. Its competing phases and elements may have used any of our builds. Put on one zero, their energies agreed within 0.13 meV per atom in nine of ten, but about one magnetic run in fifty ended in another state."}, "notes": ["A learned potential took the relaxation's first steps, and DFT finished it. No distortion of lower symmetry was looked for, except any that an order of spins or orbitals brings, so the crystal may be unstable against one.", "The hull is built from a list of measured and predicted phases of these elements, in the same method. Most of those were relaxed by a learned potential and then loosely by DFT, which in a few left the potential's cell as it was.", "In our tests the cohesive energies of 22 transition metals missed by 0.4 eV per atom on average, and a compound carries its elements' errors in proportion.", "The states at the Fermi level are averaged over about 0.1 eV.", "A label such as K1 counts that element's sites, in the structure's order.", "The formation energy is relative to bcc K, bcc Na, fcc Ag and F₂ molecules.", "Our list of phases has no other structure of this formula, so none was compared.", "Without a U, r²SCAN can turn an insulating oxide or halide with moments into a metal.", "r²SCAN can give a metal moments that are too large, or that the real one lacks, and can choose the wrong order."], "caution": "Some of these results are doubtful; see the notes after them.", "values": {"formation_energy_eV_per_atom": -2.349, "energy_above_hull_meV_per_atom": 37, "cohesive_energy_eV_per_atom": 3.38, "band_gap_eV": 0.0, "states_at_fermi_level_per_eV_per_atom": 0.49, "unenhanced_sommerfeld_coefficient_mJ_per_K2_per_mol_of_atoms": 1.17, "density_g_per_cm3": 3.19, "volume_Å3_per_atom": 15.35, "magnetic_order": "ferromagnetic", "kind_of_order_is_decided_in_this_method": true, "net_moment_μB_per_formula_unit": 1.0, "dimensions_of_bonding": 3, "is_polar": false, "nearest_neighbours_Å": {"Ag–F": 1.93, "Na–F": 2.15, "K–F": 2.66}, "neighbours": {"K1": "12 F (2 at 2.66 and 10 at 2.99 to 3.26 Å, the nearest two 180° apart) [KF₁₂ cuboctahedron]", "K2": "11 F at 2.67 to 3.20 Å", "Na": "6 F at 2.15 to 2.30 Å [NaF₆ octahedron, angles 83 to 97°]", "Ag": "6 F (2 at 1.93 and 4 at 2.03 Å) [AgF₆ octahedron]", "F1": "2 Na at 2.15 Å (180° apart) and 4 K (2 at 2.69 and 2 at 2.99 Å)", "F2": "2 Na at 2.17 Å (180° apart) and 4 K (2 at 2.67 and 2 at 3.00 Å)", "F3": "1 Ag at 1.93 Å, 1 Na at 2.30 Å and 3 K (1 at 2.66 and 2 at 3.01 Å)", "F4": "1 Ag at 2.03 Å, 1 Na at 2.27 Å and 4 K at 2.96 to 3.26 Å"}, "shortest_distances_of_other_pairs_Å": {"K–Na": 3.34, "K–Ag": 3.71}, "lowest_mixture_of_other_formulas": [{"formula": "K2AgF6", "space_group": "C2/m", "share_of_atoms": 0.6, "formation_energy_eV_per_atom": -2.013, "structure_is_from": "Alexandria"}, {"formula": "NaF", "space_group": "Fm-3m", "share_of_atoms": 0.267, "formation_energy_eV_per_atom": -2.951, "structure_is_from": "the Materials Project"}, {"formula": "KF", "space_group": "Fm-3m", "share_of_atoms": 0.133, "formation_energy_eV_per_atom": -2.929, "structure_is_from": "the Materials Project"}], "energy_above_that_mixture_meV_per_atom": 37}, "structure": {"cell": {"a": 10.394, "b": 5.97, "c": 7.426, "beta": 92}, "sites": [["K", "2a", 0, 0, 0], ["K", "4i", 0.3386, 0, 0.2757], ["Na", "4i", 0.3312, 0, 0.8253], ["Ag", "2c", 0, 0, 0.5], ["F", "2b", 0, 0.5, 0], ["F", "4e", 0.25, 0.25, 0], ["F", "4i", 0.1271, 0, 0.6958], ["F", "8j", 0.1016, 0.2398, 0.3726]], "relaxed_in": "r²SCAN", "before_relaxation": {"source": "a calculated one from the Alexandria database", "space_group": "P-3m1", "cell": {"a": 6.138, "c": 7.638}, "sites": [["K", "1a", 0, 0, 0], ["K", "2d", "1/3", "2/3", 0.2748], ["Na", "2d", "1/3", "2/3", 0.8275], ["Ag", "1b", 0, 0, 0.5], ["F", "3e", 0.5, 0, 0], ["F", "6i", 0.1557, 0.8443, 0.6582]]}}, "notes_on_the_results": {"notes": ["The crystal's relaxation moved far from the starting structure.", "The crystal's relaxation began in space group P-3m1 with 15 atoms in the primitive cell, and didn't keep that symmetry.", "Through its 6 F, Na shares corners with 3 Na (Na–F–Na 180°) and 3 Ag. Through its 6 F, Ag shares corners with 6 Na. That count leaves out K.", "The starting structure's symmetry leaves electrons in a partly filled degenerate level, so strains that split it were tried too, and led to this state.", "Its Fermi level lies about 0.1 eV below a gap of about 0.4 eV, with 1 hole between them for every 15 atoms."]}, "run_times": {"relaxation_and_ground_state": ["The learned potential PET-MAD, first guess at the structure, which DFT may not use (15 atoms): 8 s on 4 vCPUs (Intel Xeon).", "r²SCAN single point, 4 runs (15 atoms): from 20 s (144 k-points, light settings) to 35 s (36 k-points, spin-polarised) on 4 vCPUs (Intel Xeon), summing to 1.7 min.", "r²SCAN single point, 20 runs (spin-polarised): from 11 s (30 atoms, 72 k-points, light settings) to 3.6 min (60 atoms, 144 k-points) on 16 vCPUs, summing to 12 min.", "r²SCAN relaxation, 3 runs (spin-polarised): from 15 s (15 atoms, 144 k-points, 7 steps) to 94 s (15 atoms, 160 k-points, 20 steps) on 16 vCPUs (Intel Xeon), summing to 2.2 min.", "r²SCAN single point with band energies, 3 runs (15 atoms, 400 k-points, spin-polarised): from 33 s (bands at 27 k-points) to 68 s (bands at 283 k-points) on 16 vCPUs (Intel Xeon), summing to 2.3 min.", "Together these used 4.5 vCPU-hours."]}}